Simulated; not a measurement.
{"formula": "La13Gd3O24", "space_group": "C2", "property": "lattice thermal conductivity", "of": {"temperature_K": 600}, "method": {"name": "the phonons' Boltzmann equation with three-phonon, four-phonon and isotope scattering but none by spins, and wave-like tunnelling between branches, on forces from r²SCAN", "program": "The DFT code, phono3py 4.13 and FourPhonon 1.3, with our own scripts for the force constants", "known_error": "In our test of r²SCAN near 300 K on 7 crystals with such strongly damped phonons, it was typically a factor of 1.4 from the measured value, and mostly too low. None of those was a metal or a magnet, or held hydrogen."}, "notes": ["La and Gd are ordered here on sites with like surroundings, over which a real sample may mix them at random. The conductivity is the ordered model's. Scattering by disorder is left out, so the disordered alloy's may be several times lower, above all where it mixes unlike masses.", "The conductivity is a mean over directions, for the perfect lattice as it is at 0 K, whether or not that survives to this temperature.", "The force constants were fitted to the forces in 142 randomly displaced supercells, with Born charges found by perturbation theory with PBEsol, on the crystal as relaxed in that.", "The forces are those of the ferrimagnetic state that was calculated, at 0 K. Heat that the spins carry is left out, and so is their scattering of phonons. That scattering would lower the lattice's part, above all where the spins are disordered. In our test at 300 K, MnF₂, MnO and MnTe, and NiO and Fe₂O₃ with a U, came out at 0.7 to 1.4 times their measured conductivities, but Cr₂O₃ at 3.4 times.", "The strongest bonds set the cubic forces' share, which says little of a loosely held atom.", "The carriers' medians are weighted by the heat that each mode carries, and that of the free path needn't be the product of the other two. These medians follow whichever modes still carry the heat, so more scattering can raise them.", "Branches are counted from the lowest at each wavevector.", "The phonons' mesh has 150 wavevectors, and a listed mode's share of the heat is that of all its equivalent wavevectors together. The modes nearest Γ also stand for the longer waves that the mesh misses, so their shares, and those of the lowest frequencies, depend on the mesh.", "Tunnelling between branches is in the conductivity, and is left out of the shares of the heat and of the medians.", "An element's sites are numbered in the order in which the structure lists them.", "The heat capacity and the diffusivity too are the vibrations' alone.", "Wavevectors q are in the reciprocal axes of the conventional cell.", "The remaining notes are on the crystal's structure and ground state.", "The gap in r²SCAN is typically 20 to 30% too narrow, by our tests.", "r²SCAN can choose the wrong magnetic order, or give one to a crystal that really has none."], "caution": "Some of these results are doubtful; see the notes after them.", "values": {"conductivity_W_per_m_K": 3.2, "conductivity_by_axis_W_per_m_K": {"a": 3.1, "b": 3.2, "c": 3.1}, "isotopically_pure_conductivity_W_per_m_K": 3.2, "conductivity_in_100_nm_grains_W_per_m_K": 2.3, "conductivity_by_axis_within_one_100_nm_grain_W_per_m_K": {"a": 2.3, "b": 2.4, "c": 2.4}, "frequency_below_which_heat_is_carried_in_100_nm_grains_cm-1": {"50%": 51, "90%": 114}, "percent_of_heat_by_the_lowest_three_branches_in_100_nm_grains": 66, "lattice_thermal_diffusivity_mm2_per_s": 1.4, "isochoric_heat_capacity_MJ_per_m3_K": 2.23, "heat_carriers": {"median_free_path_nm": 41, "median_speed_km_per_s": 2.5, "median_lifetime_ps": 12, "percent_of_heat_capacity_that_carries_half_the_heat": 0.5}, "frequency_below_which_heat_is_carried_cm-1": {"50%": 45, "90%": 97}, "percent_of_heat_by_frequency_cm-1": {"0 to 20": 8, "20 to 40": 35, "40 to 60": 27, "60 to 80": 16, "80 to 100": 5, "100 to 120": 3, "120 to 140": 2, "over 140": 4}, "percent_of_heat_by_branch": {"1": 28, "2": 25, "3": 24, "4": 3, "5": 2, "6": 2, "7 to 120": 17}, "modes_that_carry_the_most_heat": [{"branch": 3, "at": "q = (0, 1/5, 0)", "equivalent_wavevectors": 2, "frequency_cm-1": 31, "speed_km_per_s": 5.2, "lifetime_ps": 31, "percent_of_heat": 3.7}, {"branch": 3, "at": "q = (1/3, 0, −2/15)", "equivalent_wavevectors": 2, "frequency_cm-1": 38, "speed_km_per_s": 5.2, "lifetime_ps": 20, "percent_of_heat": 3.0}, {"branch": 3, "at": "q = (1/3, 1/5, −2/15)", "equivalent_wavevectors": 4, "frequency_cm-1": 50, "speed_km_per_s": 5.2, "lifetime_ps": 11, "percent_of_heat": 2.7}, {"branch": 3, "at": "q = (0, 1/5, 1/5)", "equivalent_wavevectors": 4, "frequency_cm-1": 56, "speed_km_per_s": 5.2, "lifetime_ps": 8.9, "percent_of_heat": 2.5}, {"branch": 3, "at": "q = (0, 0, 1/5)", "equivalent_wavevectors": 2, "frequency_cm-1": 45, "speed_km_per_s": 5.2, "lifetime_ps": 14, "percent_of_heat": 2.5}, {"branch": 1, "at": "q = (1/3, 0, −2/15)", "equivalent_wavevectors": 2, "frequency_cm-1": 17, "speed_km_per_s": 2.5, "lifetime_ps": 67, "percent_of_heat": 2.4}, {"branch": 3, "at": "q = (1/3, 0, −1/3)", "equivalent_wavevectors": 2, "frequency_cm-1": 51, "speed_km_per_s": 5.1, "lifetime_ps": 14, "percent_of_heat": 2.2}, {"branch": 1, "at": "q = (1/3, 1/5, −2/15)", "equivalent_wavevectors": 4, "frequency_cm-1": 23, "speed_km_per_s": 2.4, "lifetime_ps": 40, "percent_of_heat": 2.2}], "heat_capacity_weighted_anharmonic_linewidth_percent_of_frequency": 5.1, "cubic_forces_at_classical_thermal_displacements_percent_of_harmonic": 22, "four_phonon_percent_of_heat_carrying_phonons_scattering": 5, "tunnelling_percent_of_conductivity": 22}, "structure": {"cell": {"a": 15.914, "b": 11.255, "c": 11.277, "beta": 134.92}, "sites": [["La", "2a", 0, 0, 0], ["La", "2a", 0, 0.4972, 0], ["La", "2b", 0, 0.0515, 0.5], ["La", "4c", 0.0045, 0.7734, 0.7559], ["La", "4c", 0.0058, 0.2796, 0.7512], ["La", "4c", 0.2204, 0.5272, 0.4723], ["La", "4c", 0.2484, 0.2778, 0.7216], ["La", "4c", 0.2492, 0.7745, 0.779], ["Gd", "2b", 0, 0.5575, 0.5], ["Gd", "4c", 0.2199, 0.0256, 0.9707], ["O", "4c", 0.0974, 0.4093, 0.4926], ["O", "4c", 0.1025, 0.6477, 0.2123], ["O", "4c", 0.1031, 0.1473, 0.9883], ["O", "4c", 0.1031, 0.9046, 0.7172], ["O", "4c", 0.1271, 0.1387, 0.4789], ["O", "4c", 0.1279, 0.9152, 0.276], ["O", "4c", 0.1305, 0.6265, 0.7777], ["O", "4c", 0.1327, 0.6741, 0.5146], ["O", "4c", 0.1338, 0.4204, 0.983], ["O", "4c", 0.1382, 0.3761, 0.2618], ["O", "4c", 0.1443, 0.8831, 0.02], ["O", "4c", 0.1459, 0.1674, 0.7699]], "relaxed_in": "r²SCAN", "starting_structure": "a guess, made by putting other elements into another crystal's structure, and relaxing or resizing it with learned potentials"}, "ground_state": {"method": "r²SCAN", "program": "dft", "energy_above_hull_meV_per_atom": 10, "magnetic_order": "ferrimagnetic", "kind_of_order_is_decided_in_this_method": false}, "notes_on_the_results": {"notes": ["The conductivity would be 5% higher without four-phonon scattering, and unchanged in the relaxation-time approximation.", "Our own correction for the longest sound waves, which phono3py's mesh samples poorly, gives 14% of the conductivity.", "The grains' walls are taken to scatter every phonon. The conductivity in grains includes 0.71 W/(m K) of tunnelling, which was calculated again with the walls' scattering added to the modes' widths. The values by axis within one grain include tunnelling.", "Tunnelling isn't calculated again for the mean values without four-phonon scattering and with one isotope of each element, but is held at 0.70 W/(m K).", "By the fitted force constants, the lowest optical mode at Γ is 74 cm⁻¹, with 90% of its kinetic energy on La (39% on La5 and 31% on La4); and the lowest mode of the waves that double the cell, at q = (0, 0, 1/2), is 46 cm⁻¹, moving the atoms mostly along a, with 68% of its kinetic energy on La (14% on La5 and 13% on La8), 20% on Gd (20% on Gd2) and 11% on O. A mode can be low because its atoms are heavy, so these shares needn't show which atom is held most loosely.", "At 600 K its phonons are strongly damped. Heat then also shifts their frequencies, which is left out, and can change the value by a third or more.", "A separate calculation of its harmonic spectrum, by frozen waves, found no imaginary mode at its own wavevectors.", "The remaining notes are on the crystal's structure and ground state.", "The magnetic order is undecided, since the lowest states are too close to rank with confidence."]}, "run_times": {"this_property": ["Drawing of randomly displaced supercells: 11 s on 4 vCPUs (AMD EPYC).", "r²SCAN single point, 146 runs (spin-polarised): from 46 s (120 atoms, 2 k-points) to 6.3 min (200 atoms, 4 k-points) on 16 vCPUs, summing to 5.2 h.", "PBEsol single point, 2 runs (40 atoms, spin-polarised): 19 s (16 k-points) and 56 s (4×4×4 k-mesh) on 16 vCPUs (AMD EPYC).", "PBEsol relaxation (40 atoms, 16 k-points, spin-polarised, 5 steps): 24 s on 16 vCPUs (AMD EPYC).", "PBEsol single point with band energies, 2 runs (40 atoms, 4×4×4 k-mesh, spin-polarised): 72 s (bands at 10 k-points) and 2.2 min (bands at 54 k-points) on 16 vCPUs (AMD EPYC).", "PBEsol DFPT permittivity and Born charges with their ground state (40 atoms, 16 k-points, further k-points of its own for the field's response, spin-polarised): 2.1 min on 16 vCPUs (AMD EPYC).", "phono3py and FourPhonon, phonon Boltzmann transport with three-phonon scattering and randomly sampled four-phonon processes, after a fit of force constants to given forces (40 atoms, 150 three-phonon q-points): 91 min on 16 vCPUs (AMD EPYC).", "Together these used 109 vCPU-hours."]}}